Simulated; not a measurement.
{"formula": "BaAuIn2Sn", "space_group": "I4mm", "property": "Bader charges", "method": {"name": "r²SCAN, with Bader's analysis of the density", "program": "our DFT code", "known_error": "In our tests on over 100 crystals, our DFT code's and VASP's mean charges of an element differed by 0.01 e in the median, and by about 0.3 e at most, in perchlorates, where our DFT code's match a calculation with all the electrons."}, "notes": ["A Bader charge is not an oxidation state: in a salt it's usually smaller, and in an alloy it also counts how the atoms share the space.", "Our own script averages the atoms' charges, and gives any maximum of the density on a bond between two like atoms of a non-metal or metalloid to those atoms.", "Electrons between the atoms, as in an electride, count as an atom's unless the density has a maximum there.", "The values leave out spin–orbit coupling."], "structure": {"cell": {"a": 4.826, "c": 12.072}, "sites": [["Ba", "2a", 0, 0, 0], ["Au", "2a", 0, 0, 0.3765], ["In", "4b", 0, 0.5, 0.2582], ["Sn", "2a", 0, 0, 0.6039]], "relaxed_in": "r²SCAN", "starting_structure": "a calculated one from the Open Quantum Materials Database"}, "values": {"mean_charges_e": {"Ba": 1.29, "Au": -1.12, "In": 0.18, "Sn": -0.53}, "mean_basin_volumes_Å3": {"Ba": 28.4, "Au": 29.7, "In": 25.2, "Sn": 32.0}}, "ground_state": {"method": "r²SCAN", "program": "our DFT code", "energy_above_hull_meV_per_atom": 0, "magnetic_order": "none"}, "run_times": {"this_property": ["Our DFT code, r²SCAN single point with Bader charges (5 atoms, 600 k-points): 19 s on 4 vCPUs (AMD EPYC)."]}}